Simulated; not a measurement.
{"material": "amorphous Si₆₄Al₂₇Ca₉ oxynitride with 23% N", "nominal_atomic_percent": {"Al": 10.42, "Ca": 3.47, "N": 14.13, "O": 47.29, "Si": 24.69}, "how_its_cells_were_made": "The learned potential PET-MAD-S 1.6 cooled 6 melts of about 98 atoms (starting temperature 3500 to 4100 K) at 77 to 90 K/ps, with its pressure corrected to DFT's, to 45% of their starting temperature, and then to 300 K in a few ps. VASP, in r²SCAN+rVV10 without spin, then relaxed each glass's atoms and volume at 0 K. Springs kept the hot anions from pairing. So fast a quench leaves more disorder than a real glass has, and the composition may really crystallise or unmix.", "cell": "Number 5 of 6. One cell's values scatter about the glass's.", "atoms_in_the_cell": {"Al": 11, "Ca": 3, "N": 13, "O": 46, "Si": 23}, "structure": {"method": "A learned potential's quench, last relaxed in r²SCAN+rVV10 by our DFT code.", "cubic_cell_side_angstrom": 10.493, "positions_angstrom": {"Al": [[6.95, 10.03, 7.29], [3.69, 2.05, 8.53], [5.08, 1.71, 0.98], [4.33, 2.62, 3.64], [9.13, 1.07, 7.13], [3.13, 8.61, 0.82], [4.93, 7.44, 7.42], [4.27, 0.31, 5.68], [4.11, 4.95, 7.62], [0.89, 9.68, 9.85], [4.83, 6.43, 0.05]], "Ca": [[1.8, 2.58, 0.54], [1.83, 7.0, 5.92], [6.88, 2.8, 8.13]], "N": [[10.17, 8.4, 9.17], [8.02, 8.53, 4.81], [9.96, 2.65, 3.89], [5.94, 0.06, 0.84], [7.76, 4.35, 3.01], [6.47, 8.25, 7.06], [2.58, 4.4, 1.95], [3.35, 8.23, 7.25], [0.18, 8.87, 5.99], [9.33, 1.84, 1.67], [2.51, 0.04, 4.94], [7.44, 1.11, 6.37], [3.99, 0.51, 7.5]], "O": [[0.48, 0.88, 10.19], [2.04, 2.81, 8.51], [1.33, 0.85, 2.54], [8.98, 7.21, 7.04], [3.19, 9.29, 2.45], [9.68, 10.43, 3.77], [5.4, 5.02, 3.73], [5.38, 3.07, 2.22], [7.39, 8.2, 10.32], [2.76, 9.49, 9.72], [3.18, 6.2, 4.13], [6.45, 0.41, 8.69], [5.6, 10.0, 4.75], [1.22, 8.83, 0.98], [5.83, 5.44, 1.07], [10.44, 4.61, 8.12], [1.0, 5.01, 4.23], [7.0, 3.54, 5.57], [9.89, 3.4, 10.41], [4.72, 5.95, 6.24], [3.8, 1.92, 10.31], [0.15, 8.13, 3.54], [8.49, 0.35, 10.34], [9.09, 6.02, 9.99], [7.19, 6.07, 5.42], [9.29, 4.74, 5.33], [6.58, 2.32, 10.41], [4.83, 6.15, 8.79], [4.7, 3.38, 7.94], [3.09, 6.73, 0.54], [1.52, 10.14, 7.73], [8.75, 9.84, 7.55], [9.33, 7.96, 1.28], [3.16, 3.57, 4.42], [0.06, 1.01, 6.16], [6.78, 8.68, 2.47], [1.22, 5.12, 10.2], [9.05, 2.0, 8.61], [0.87, 6.43, 1.9], [7.37, 1.8, 3.61], [5.11, 1.89, 5.05], [2.4, 5.14, 7.32], [5.39, 7.59, 4.26], [4.95, 8.14, 0.53], [3.79, 1.26, 2.68], [0.91, 3.34, 6.15]], "Si": [[9.51, 1.69, 10.29], [6.95, 0.73, 10.17], [8.52, 2.77, 2.87], [9.76, 8.57, 7.52], [0.07, 3.84, 4.89], [6.44, 8.82, 4.05], [6.78, 1.94, 5.12], [1.33, 3.92, 7.58], [1.17, 10.37, 6.1], [7.64, 7.47, 6.14], [10.18, 4.82, 9.7], [3.11, 9.65, 8.05], [6.34, 8.94, 0.94], [2.47, 4.75, 3.58], [10.29, 1.21, 2.97], [0.28, 7.9, 1.95], [1.97, 5.64, 1.04], [7.79, 4.72, 4.77], [9.65, 8.99, 4.52], [6.15, 4.53, 2.35], [2.68, 0.13, 3.2], [4.74, 6.2, 4.61], [8.96, 7.67, 10.22]]}}, "density": {"method": "The volume that VASP's r²SCAN+rVV10 gave after the learned potential's quench.", "known_error": "It was 4% from the measured density (root mean square) in 45 oxide glasses and dense films.", "g_per_cm3": 2.85}, "thermal_conductivity": {"method": "Calculated by the harmonic theory of Allen and Feldman, in r²SCAN+rVV10 without spin, by our plane-wave PAW DFT code. That relaxed the cell's atoms again at its volume, to 0.003 eV/Å, and found its force constants by perturbation theory, at 500 eV and Γ. They were interpolated to 4×4×4 wavevectors, with the long-ranged forces of the Born charges. A mode's diffusivity sums its couplings to the others by the heat flux, and we gave that sum's delta function a Gaussian's standard deviation of 1.6 meV, which is four spacings of the lower half of the modes. The modes have Bose–Einstein statistics, and the structure is frozen at every temperature. Anharmonicity, the long free paths of sound waves, any electrons' heat and a film's interfaces are left out.", "known_error": "It usually reads low, and it failed its check on films. For about 55 bulk oxide glasses at room temperature, it gave a median 0.8 of the measured value, and 0.65 to 1.1 for eight in ten. About a quarter of those were measured as diffusivities, which we multiplied by our own heat capacities. For 19 oxide and nitride films the median was 0.8 too, but that range was 0.5 to 1.6, and it predicted the changes between one laboratory's films no better than assuming none. In–Zn and In–Ga–Zn oxides read 0.45 to 0.75, and no oxide of Hf or Zr could be checked. Other temperatures are nearly unchecked, and the cold values can be much lower still, as Si₃N₄'s was at 100 K.", "at_300_k_w_per_m_k": 1.16, "along_x_y_and_z_at_300_k_w_per_m_k": [1.21, 1.11, 1.18], "by_temperature_w_per_m_k": {"100 K": 0.495, "150 K": 0.748, "200 K": 0.932, "250 K": 1.06, "300 K": 1.16, "400 K": 1.29, "500 K": 1.37, "600 K": 1.42}}, "dielectric_response": {"method": "Perturbation theory in r²SCAN+rVV10 by our DFT code, on a shifted 2×2×2 mesh, with the ions' part from the harmonic modes at Γ. One soft mode can dominate that part in a cell.", "known_error": "These weren't themselves checked against measurements. In 356 oxide cells both constants were a median 2% above those of a method in VASP, whose static constant erred by about 25% against measured oxides. That one was 1.6 to 1.8 times too high for five of nine films with much La or Zr, and only 0.4 to 0.6 of the four highest measured constants, those of Nb₂O₅, SrTa₂O₆, LaLuO₃ and a bismuth borate.", "electronic_dielectric_constant": 2.88, "static_dielectric_constant": 6.91, "mean_born_charges_e": {"Al": 2.76, "Ca": 2.38, "N": -2.09, "O": -1.83, "Si": 3.21}}, "run_times": ["r²SCAN+rVV10 relaxation, perturbation theory with a field and Allen–Feldman sums in our DFT code (96 atoms): 359 s on 16 vCPUs (AMD EPYC)."]}